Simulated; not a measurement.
{"formula": "Sr3ZnSb2O9", "space_group": "P-3m1", "property": "relaxed structure and formation energy", "method": {"name": "r²SCAN", "program": "dft", "known_error": "On oxides and halides in our tests, it missed measured formation enthalpies by 0.07 eV per atom and volumes by 1% on average. Its competing phases and elements may have used any of our builds. Put on one zero, their energies agreed within 0.13 meV per atom in nine of ten, but about one magnetic run in fifty ended in another state."}, "notes": ["A learned potential took the relaxation's first steps, and DFT finished it. No distortion of lower symmetry was looked for, except any that an order of spins or orbitals brings, so the crystal may be unstable against one.", "The values with spin–orbit coupling rest on a further run, with no atom moved. All the others leave it out.", "The hull is built from a list of measured and predicted phases of these elements, in the same method. Most of those were relaxed by a learned potential and then loosely by DFT, which in a few left the potential's cell as it was.", "A label such as Sr1 counts that element's sites, in the structure's order.", "The formation energy is relative to fcc Sr (ferromagnetic in r²SCAN, unlike the real metal; the moments lower that metal by about 8 meV per Sr atom), hcp Zn, rhombohedral Sb and O₂ molecules.", "Our list of phases has no other structure of this formula, so none was compared.", "The gap of an oxide of Zn, Cd, In or tetravalent Sn in r²SCAN is often half the real one."], "values": {"formation_energy_eV_per_atom": -2.322, "energy_above_hull_meV_per_atom": 21, "cohesive_energy_eV_per_atom": 4.82, "band_gap_eV": 1.53, "gap_is_direct": false, "least_direct_gap_eV": 1.66, "density_g_per_cm3": 6.18, "volume_Å3_per_atom": 12.82, "magnetic_order": "none", "formation_energy_with_spin_orbit_eV_per_atom": -2.317, "band_gap_with_spin_orbit_eV": 1.52, "least_direct_gap_with_spin_orbit_eV": 1.65, "dimensions_of_bonding": 3, "is_polar": false, "nearest_neighbours_Å": {"Sb–O": 1.93, "Zn–O": 2.06, "Sr–O": 2.77}, "neighbours": {"Sr1": "12 O (6 at 2.80 and 6 at 2.82 Å) [SrO₁₂ cuboctahedron]", "Sr2": "12 O (3 at 2.77, 6 at 2.83 and 3 at 2.93 Å) [SrO₁₂ cuboctahedron]", "Zn": "6 O at 2.06 Å [ZnO₆ octahedron]", "Sb": "6 O (3 at 1.93 and 3 at 2.02 Å) [SbO₆ octahedron]", "O1": "2 Sb at 2.02 Å (180° apart) and 4 Sr (2 at 2.82 and 2 at 2.93 Å)", "O2": "1 Sb at 1.93 Å, 1 Zn at 2.06 Å (Sb–O–Zn 177°) and 4 Sr (1 at 2.77, 1 at 2.80 and 2 at 2.83 Å)"}, "shortest_distances_of_other_pairs_Å": {"Sr–Sb": 3.33, "Sr–Zn": 3.42, "Sr–Sr": 3.87, "Zn–Sb": 3.98}, "lowest_mixture_of_other_formulas": [{"formula": "Sr2Sb2O7", "space_group": "Imma", "share_of_atoms": 0.55, "formation_energy_eV_per_atom": -2.335, "structure_is_from": "the Materials Project"}, {"formula": "Sr6Sb2O11", "space_group": "P1", "share_of_atoms": 0.317, "formation_energy_eV_per_atom": -2.655, "structure_is_by_analogy": true}, {"formula": "ZnO", "space_group": "P6_3mc", "share_of_atoms": 0.133, "formation_energy_eV_per_atom": -1.636, "structure_is_from": "the Materials Project"}], "energy_above_that_mixture_meV_per_atom": 21}, "structure": {"cell": {"a": 5.648, "c": 6.961}, "sites": [["Sr", "1a", 0, 0, 0], ["Sr", "2d", "1/3", "2/3", 0.3504], ["Zn", "1b", 0, 0, 0.5], ["Sb", "2d", "1/3", "2/3", 0.8281], ["O", "3e", 0.5, 0, 0], ["O", "6i", 0.1691, 0.8309, 0.6753]], "relaxed_in": "r²SCAN", "before_relaxation": {"source": "a calculated one, made by putting other elements into a structure from the Materials Project or the Crystallography Open Database and relaxing it with the learned potential PET-OMat", "space_group": "P-3m1", "cell": {"a": 5.727, "c": 7.047}, "sites": [["Sr", "1a", 0, 0, 0], ["Sr", "2d", "1/3", "2/3", 0.35], ["Zn", "1b", 0, 0, 0.5], ["Sb", "2d", "1/3", "2/3", 0.8275], ["O", "3e", 0.5, 0, 0], ["O", "6i", 0.1689, 0.8311, 0.6748]]}}, "notes_on_the_results": {"notes": ["Through its 12 O, Sr1 shares faces with 6 Sr, 2 Zn and 6 Sb, and corners with 12 Sr. Through its 12 O, Sr2 shares faces with 6 Sr, 3 Zn and 5 Sb, and corners with 12 Sr. Through its 6 O, Zn shares faces with 8 Sr, and corners with 6 Sb. Through its 6 O, Sb shares faces with 8 Sr, and corners with 3 Zn and 3 Sb (Sb–O–Sb 180°).", "No moments survive from a start with parallel spins.", "The band gap is indirect, from A to Γ. The least direct gap lies at Γ."]}, "run_times": {"relaxation_and_ground_state": ["The learned potential PET-MAD, first guess at the structure, which DFT may not use (15 atoms): 11 s on 4 vCPUs (Intel Xeon).", "r²SCAN single point, 3 runs (15 atoms): from 7 s (36 k-points) to 13 s (243 k-points) on 4 vCPUs (AMD EPYC), summing to 33 s.", "r²SCAN relaxation (15 atoms, 4×4×4 k-mesh, 5 steps): 14 s on 4 vCPUs (AMD EPYC).", "r²SCAN single point with band energies, 2 runs (15 atoms, 4×4×4 k-mesh): 10 s (bands at 6 k-points) and 17 s (bands at 39 k-points) on 4 vCPUs (AMD EPYC).", "r²SCAN+SOC single point with band energies (15 atoms, 36 k-points, bands at 7 k-points): 7 s on 16 vCPUs (AMD EPYC).", "Together these used 7.5 vCPU-minutes."]}}